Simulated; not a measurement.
{"formula": "C10H8Cl2CoN2", "space_group": "P-1", "property": "band gap", "method": {"name": "HSE06, without phonons or spin–orbit coupling", "program": "dft", "known_error": "In our tests on 44 magnetic insulators of 3d metals, HSE06 missed the measured gap, mostly an edge of absorption, by 0.7 eV on average, and was usually too wide."}, "notes": ["Excitations within a partly filled d shell can absorb light far below this gap.", "Coordinates of k are in the reciprocal axes of the conventional cell.", "The remaining notes are on the crystal's structure and ground state.", "r²SCAN+rVV10 can choose the wrong magnetic order, or give one to a crystal that really has none."], "caution": "The crystal's structure or ground state is in some doubt; see the notes after the results.", "values": {"band_gap_eV": 3.25, "gap_type": "direct", "valence_top_at": "zone-boundary point k = (0.5, 0, 0)", "conduction_bottom_at": "zone-boundary point k = (0.5, 0, 0)", "least_direct_gap_eV": 3.25}, "structure": {"cell": {"a": 8.054, "b": 8.183, "c": 8.552, "alpha": 108.76, "beta": 107.41, "gamma": 91.36}, "sites": [["N", "2i", 0.1701, 0.4383, 0.1877], ["N", "2i", 0.2462, 0.2851, 0.9057], ["H", "2i", 0.1029, 0.4128, 0.3927], ["H", "2i", 0.1192, 0.7331, 0.5426], ["H", "2i", 0.1899, 0.9347, 0.3961], ["H", "2i", 0.2557, 0.812, 0.1223], ["H", "2i", 0.2834, 0.0555, 0.7379], ["H", "2i", 0.3254, 0.6897, 0.9001], ["H", "2i", 0.3854, 0.1978, 0.5577], ["H", "2i", 0.409, 0.5233, 0.6464], ["Co", "2i", 0.1719, 0.1757, 0.0639], ["C", "2i", 0.1361, 0.5061, 0.3376], ["C", "2i", 0.1437, 0.6836, 0.419], ["C", "2i", 0.1848, 0.7951, 0.3392], ["C", "2i", 0.2131, 0.5464, 0.1115], ["C", "2i", 0.2196, 0.726, 0.1834], ["C", "2i", 0.2574, 0.4601, 0.9529], ["C", "2i", 0.291, 0.195, 0.7669], ["C", "2i", 0.3142, 0.5491, 0.8602], ["C", "2i", 0.3481, 0.2745, 0.6682], ["C", "2i", 0.3602, 0.4547, 0.7165], ["Cl", "2i", 0.0532, 0.9026, 0.8323], ["Cl", "2i", 0.4305, 0.1426, 0.2423]], "relaxed_in": "r²SCAN+rVV10", "starting_structure": "a measured one from the Crystallography Open Database"}, "ground_state": {"method": "r²SCAN+rVV10", "program": "dft", "energy_above_hull_meV_per_atom": 216, "band_gap_eV": 1.62, "magnetic_order": "ferromagnetic", "kind_of_order_is_decided_in_this_method": false}, "notes_on_the_results": {"notes": ["Both edges belong to the minority spin.", "The remaining notes are on the crystal's structure and ground state.", "The magnetic order is undecided, since the lowest states are too close to rank with confidence.", "The gap depends on the order: in r²SCAN+rVV10 and on the same k-points, another state, with opposed spins and no net moment, has a gap that is 0.05 eV wider."]}, "run_times": {"this_property": ["HSE06 single point with band energies (46 atoms, 18 k-points, bands at 6 k-points, spin-polarised): 1.8 min on 32 vCPUs (Intel Xeon)."]}}